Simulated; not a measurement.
{"formula": "La2PtSi3", "space_group": "Fmmm", "property": "orbital make-up of the electronic states", "method": {"name": "r²SCAN, with Löwdin's projections of the states", "program": "our DFT code", "known_error": "In our tests on 61 crystals, our DFT code and VASP agreed within 0.05 eV on a centre and 1 point on a share nine times in ten, but another choice of orbitals often changes a share by 10 to 60% of itself, and typically moves a centre by 0.1 eV, or by 0.3 for an early metal's d and 0.7 for a metal's p."}, "notes": ["Our DFT code projects the states on free atoms' orbitals, made orthogonal by Löwdin's method, and our own script averages over energy, so counts and shares are approximate.", "A shell's centre is the mean energy of the middle 80% of its filled states, over all its element's atoms, and its marks are the means around their 10% and 90% points. Its count includes its share of the bonds, so a formally empty shell has one too.", "Energies are from the Fermi level, and states are counted down to −12 eV, or −17 for La 5d and Si 3p. A shell may have gaps between its marks, so its centre is a mean and needn't be a level. Weight in a distant band can pull a mark far out, and the centre too.", "Densities of states are of both spins, and are converged to about 5%, except beside narrow peaks and in dips. Those at the Fermi level are averaged over about 0.1 eV, so beside a steep edge they take in its tail.", "The rest of the states lies in shells that aren't named, such as most elements' outer s, or in no orbital, as between the atoms. Most metals' empty p shells aren't projected on, so their neighbours' counts and shares take in part of that weight.", "The d shell of La is wide enough to take in part of the neighbours' states, so its weight in the filled states and at the Fermi level can be too high.", "The f shell of La is empty in the free atom, so its count is mixed in from other states, and its weight in the filled states and at the Fermi level depends much on the projection.", "These states are calculated without spin–orbit coupling, which would split Pt 5d."], "values": {"filled_shells": {"La 5d": {"electrons_per_atom": 2.1, "centre_eV": -2.47, "lower_mark_eV": -7.6, "upper_mark_eV": -0.3}, "La 4f": {"electrons_per_atom": 0.2, "centre_eV": -2.07, "lower_mark_eV": -5.5, "upper_mark_eV": -0.3}, "Pt 5d": {"electrons_per_atom": 8.9, "centre_eV": -3.89, "lower_mark_eV": -5.5, "upper_mark_eV": -2.0}, "Si 3p": {"electrons_per_atom": 2.9, "centre_eV": -3.26, "lower_mark_eV": -7.1, "upper_mark_eV": -0.9}}, "states_at_the_fermi_level_per_eV_per_atom": 0.62, "mean_states_per_eV_per_atom_in_ranges_from_the_fermi_level": {"−1.5 to 0 eV": 0.49, "−0.3 to 0 eV": 0.49, "0 to 0.3 eV": 0.44, "0 to 1.5 eV": 0.41}, "shares_at_the_fermi_level_percent": {"La 5d": 59, "Si 3p": 19, "Pt 5d": 7, "La 4f": 4, "the rest": 11}, "states_at_the_fermi_level_per_eV_per_atom_of_its_element": {"La 5d": 1.09, "La 4f": 0.083, "Pt 5d": 0.25, "Si 3p": 0.24}}, "structure": {"cell": {"a": 8.283, "b": 8.917, "c": 14.325}, "sites": [["La", "8f", 0.25, 0.25, 0.25], ["La", "8h", 0, 0.2468, 0], ["Pt", "8i", 0, 0, 0.333], ["Si", "8i", 0, 0, 0.166], ["Si", "16n", 0.2496, 0, 0.0831]], "relaxed_in": "r²SCAN", "starting_structure": "a calculated one from the Alexandria database"}, "ground_state": {"method": "r²SCAN", "program": "our DFT code", "energy_above_hull_meV_per_atom": 0, "magnetic_order": "none"}, "notes_on_the_results": {"notes": ["Within 1.5 eV of the Fermi level the density of states, per eV and atom and averaged over about 0.1 eV, is highest (0.88) at the upper end of that range. Within 1.5 eV of the Fermi level it is lowest (0.20) at −0.45 eV."]}, "run_times": {"this_property": ["Our DFT code, r²SCAN single point with density of states (12 atoms, 7×7×7 k-mesh, 12×12×12 k-mesh for the density of states): 45 s on 16 vCPUs (AMD EPYC)."]}}